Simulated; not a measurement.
{"formula": "Mn2Pd8Al", "space_group": "C2/m", "property": "magnetic moments under pressure", "method": {"name": "r²SCAN, from cells of slightly less and more volume with the shape and atoms relaxed, at 0 K", "program": "dft", "known_error": "In our tests of r²SCAN on three strongly magnetic metals, the net moment's fall with pressure was within 12% of the measured one in two of them, but three times too small in YFe₂, and in 29 crystals whose d ln m/d ln V was 1 or more, another meta-GGA found no magnetic order in half, and typically differed by a factor of two in the rest."}, "notes": ["The remaining notes are on the crystal's structure and ground state.", "r²SCAN can give a metal moments that are too large, or that the real one lacks, and can choose the wrong order."], "structure": {"cell": {"a": 13.855, "b": 3.997, "c": 6.066, "beta": 105}, "sites": [["Mn", "4i", 0.2767, 0, 0.3537], ["Pd", "4i", 0.0948, 0, 0.4537], ["Pd", "4i", 0.1774, 0, 0.9161], ["Pd", "4i", 0.3571, 0, 0.8078], ["Pd", "4i", 0.4584, 0, 0.2656], ["Al", "2a", 0, 0, 0]], "relaxed_in": "r²SCAN", "starting_structure": "a calculated one from the Alexandria database"}, "values": {"log_moment_slope_with_log_volume": 0.35, "hydrostatic_bulk_modulus_GPa": 163}, "ground_state": {"method": "r²SCAN", "program": "dft", "energy_above_hull_meV_per_atom": 27, "magnetic_order": "antiferromagnetic"}, "notes_on_the_results": {"notes": ["With 2% less and more volume (steps of 0.02 in ln V), and the shape and atoms relaxed, in the same magnetic order, the pressure changes by +3.43 and −3.09 GPa, which is a bulk modulus of 163 GPa. Each 1% of volume changes a by 0.33%, b by 0.38% and c by 0.28%, and the angles too.", "The integral of the spin density's size, which is 0.84 μB per atom, changes by −0.71% when squeezed and by +0.68% when stretched, so d ln m/d ln V is 0.35."]}, "run_times": {"this_property": ["r²SCAN relaxation in a fixed cell, 9 runs (11 atoms, 600 k-points, spin-polarised): from 1.7 min (3 steps) to 4.6 min (1 step) on 16 vCPUs (Intel Xeon), summing to 20 min."]}}